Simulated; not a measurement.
{"formula": "RbK2TiBr6", "space_group": "P1", "property": "effective masses", "method": {"name": "r²SCAN+U+rVV10 without spin–orbit coupling or phonons, as the bare bands' conductivity masses, averaged over each edge's carriers at 300 K", "program": "The DFT code and BoltzTraP2 26.3.1"}, "notes": ["A carrier's mass is the harmonic mean over directions.", "The distance to the next band is the least at one k-point, among the states within 0.1 eV of the edge.", "A density-of-states mass is that of one band with both spins which would hold as many carriers.", "The moments are held in their order, which a real crystal may have lost at 300 K. Another order, even of nearly the same energy, can halve or double a heavy mass.", "These masses can depend strongly on the U, and with the same U two codes differed by a quarter in one of our tests. Real carriers in such a crystal may hop as small polarons, which are left out.", "Coordinates of k are in the reciprocal axes of the conventional cell.", "The remaining notes are on the crystal's structure and ground state.", "In our tests on five chlorides and bromides, the gap in r²SCAN with a U was up to 1.5 eV too narrow.", "r²SCAN+U+rVV10 can choose the wrong magnetic order, or give one to a crystal that really has none.", "A U can give moments to a compound with one d electron that really has none, as it does the metal SrVO₃, and VO₂, whose ions really pair.", "With a U, an order of the d orbitals can distort a crystal far more than it really does."], "caution": "Some of these results are doubtful; see the notes after them.", "structure": {"cell": {"a": 7.911, "b": 7.916, "c": 7.995, "alpha": 90.14, "beta": 119.59, "gamma": 119.63}, "sites": [["Rb", "1a", 0, 0, 0], ["K", "1a", 0.5568, 0.2786, 0.8358], ["K", "1a", 0.5829, 0.7932, 0.3746], ["Ti", "1a", 0.9847, 0.4922, 0.4753], ["Br", "1a", 0.0782, 0.3932, 0.2373], ["Br", "1a", 0.0914, 0.2768, 0.6979], ["Br", "1a", 0.4239, 0.8185, 0.6959], ["Br", "1a", 0.5513, 0.1622, 0.2373], ["Br", "1a", 0.8484, 0.6875, 0.2383], ["Br", "1a", 0.8817, 0.6054, 0.6979]], "relaxed_in": "r²SCAN+U+rVV10 (U = 1.4 eV on Ti)", "starting_structure": "a calculated one from the Alexandria database"}, "values": {"electron_mass_mₑ": 22, "electron_masses_by_direction_mₑ": {"at 5° from c": 13, "at 10° from b": 25, "at 11° from the normal to the bc plane": 48}, "electron_density_of_states_mass_mₑ": 9.3, "effective_density_of_conduction_states_at_300_K_per_cm3": 7.1e+20, "conduction_bottom_at": "Γ", "distance_to_the_next_conduction_band_of_its_spin_eV": 0.04, "distance_to_the_conduction_bottom_of_the_other_spin_eV": 0.67, "hole_mass_mₑ": 16, "hole_masses_by_direction_mₑ": {"at 16° from the normal to the bc plane": 9.1, "at 16° from [01−1]": 18, "along [011]": 43}, "hole_density_of_states_mass_mₑ": 8.4, "effective_density_of_valence_states_at_300_K_per_cm3": 6.1e+20, "valence_top_at": "near k = (0.37, −0.32, 0.22)", "distance_to_the_next_valence_band_of_its_spin_eV": 1.04, "distance_to_the_valence_top_of_the_other_spin_eV": 1.11}, "ground_state": {"method": "r²SCAN+U+rVV10", "program": "dft", "energy_above_hull_meV_per_atom": 50, "magnetic_order": "ferromagnetic", "kind_of_order_is_decided_in_this_method": false}, "notes_on_the_results": {"notes": ["HSE06 puts the conduction bottom at zone-boundary point k = (−0.5, 0.5, 0.5), so the electrons' masses may differ from these.", "HSE06 puts the valence top at zone-boundary point k = (0, 0.5, 0), so the holes' masses may differ from these.", "The remaining notes are on the crystal's structure and ground state.", "The crystal's structure is within 0.1 Å of space group R3.", "The crystal's relaxation began in space group R3 with 10 atoms in the primitive cell, and didn't keep that symmetry.", "The magnetic order is undecided, since the lowest states are too close to rank with confidence. The spins lie 7.9 Å or more apart and hardly couple, so they would be paramagnetic at all but the lowest temperatures."], "on_the_method": {"known_error": "We have no test on magnets or on bands as narrow as its electrons' and holes', whose masses depend strongly on the functional and the U, and whose real carriers often hop as small polarons."}}, "run_times": {"this_property": ["r²SCAN+U+rVV10 single point with band energies, 5 runs (10 atoms, 144 k-points, spin-polarised): from 55 s (bands at 1 k-point) to 1.7 min (bands at 210 k-points) on 16 vCPUs (Intel Xeon), summing to 6.5 min.", "BoltzTraP2, band interpolation and Boltzmann transport (10 atoms, 3 bands, 262 irreducible k-points): 3 s on 4 vCPUs (AMD EPYC).", "Together these used 1.7 vCPU-hours."]}}